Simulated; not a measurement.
{"formula": "Ca2Fe2O5", "space_group": "Pbam", "property": "relaxed structure and formation energy", "method": {"name": "r²SCAN+U (U = 2.5 eV on Fe)", "program": "dft", "known_error": "On oxides and halides with a U in our tests, it missed measured formation enthalpies by 0.03 eV per atom and volumes by 1% on average. Its competing phases and elements may have used any of our builds. Put on one zero, their energies agreed within 0.13 meV per atom in nine of ten, but about one magnetic run in fifty ended in another state."}, "notes": ["A learned potential took the relaxation's first steps, and DFT finished it. No distortion of lower symmetry was looked for, except any that an order of spins or orbitals brings, so the crystal may be unstable against one.", "The hull is built from a list of measured and predicted phases of these elements, in the same method. Most of those were relaxed by a learned potential and then loosely by DFT, which in a few left the potential's cell as it was.", "The energies of the metals with a U, and of O₂, F₂ and Cl₂, each have a shift that is fitted to measured formation enthalpies.", "A label such as O1 counts that element's sites, in the structure's order.", "The formation energy is relative to fcc Ca, Fe's fitted energy and O₂'s fitted energy.", "Its gap is called direct or indirect in the zone of the magnetic cell, which is twice as large as the crystal's primitive cell and folds its bands.", "In our tests on oxides, the gap in r²SCAN with a U missed measured ones by 0.5 eV on average, and was about as often too wide as too narrow.", "r²SCAN+U can choose the wrong magnetic order, or give one to a crystal that really has none."], "values": {"formation_energy_eV_per_atom": -2.412, "energy_above_hull_meV_per_atom": 40, "band_gap_eV": 2.56, "gap_is_direct": false, "least_direct_gap_eV": 2.73, "density_g_per_cm3": 4.21, "volume_Å3_per_atom": 11.91, "magnetic_order": "antiferromagnetic", "kind_of_order_is_decided_in_this_method": true, "net_moment_μB_per_formula_unit": 0.0, "dimensions_of_bonding": 3, "is_polar": false, "nearest_neighbours_Å": {"Fe–O": 1.88, "Ca–O": 2.34}, "neighbours": {"Ca": "8 O at 2.34 to 2.70 Å [distorted CaO₈ cube; 2 more O at 3.25 Å]", "Fe": "5 O at 1.88 to 2.00 Å [FeO₅ square pyramid]", "O1": "2 Fe at 1.95 Å (180° apart) and 4 Ca at 2.60 Å", "O2": "2 Fe at 2.00 Å (165° apart) and 4 Ca (1 at 2.37 and 3 at 2.67 to 2.70 Å)", "O3": "2 Fe at 1.88 and 1.93 Å (133° apart) and 2 Ca at 2.34 Å"}, "shortest_distances_of_other_pairs_Å": {"Ca–Fe": 3.17, "Ca–Ca": 3.36, "Fe–Fe": 3.5}, "lowest_mixture_of_other_formulas": [{"formula": "CaFe2O4", "space_group": "Pnma", "share_of_atoms": 0.778, "formation_energy_eV_per_atom": -2.192, "structure_is_from": "the Materials Project"}, {"formula": "CaO", "space_group": "Fm-3m", "share_of_atoms": 0.222, "formation_energy_eV_per_atom": -3.293, "structure_is_from": "the Materials Project"}], "energy_above_that_mixture_meV_per_atom": 25}, "measured": ["Measured on Ca2Fe2O5 (Pnma): density 3.98 g/cm³.", "Measured on Ca2Fe2O5 (Pnma): density 4.01 g/cm³.", "Measured on Ca2Fe2O5 (Pnma): formation enthalpy -2.453 eV/atom (298 K).", "Measured on Ca2Fe2O5 (Pnma): formation enthalpy -511.3 kcal/mol (298 K).", "Measured on Ca2Fe2O5 (Pnma): volume 12.40 Å³/atom (diffraction).", "Measured on Ca2Fe2O5 (Pnma): volume 12.38 Å³/atom (diffraction)."], "structure": {"cell": {"a": 5.365, "b": 10.072, "c": 3.967}, "sites": [["Ca", "4g", 0.2233, 0.1167, 0], ["Fe", "4h", 0.2469, 0.3614, 0.5], ["O", "2b", 0, 0, 0.5], ["O", "4g", 0.2208, 0.3832, 0], ["O", "4h", 0.0982, 0.6939, 0.5]], "relaxed_in": "r²SCAN+U (U = 2.5 eV on Fe)", "before_relaxation": {"source": "a calculated one from the Alexandria database", "space_group": "Pbam", "cell": {"a": 5.481, "b": 10.5, "c": 3.928}, "sites": [["Ca", "4g", 0.2312, 0.1136, 0], ["Fe", "4h", 0.2442, 0.3629, 0.5], ["O", "2b", 0, 0, 0.5], ["O", "4g", 0.2025, 0.3928, 0], ["O", "4h", 0.101, 0.7004, 0.5]]}}, "notes_on_the_results": {"notes": ["Through its 8 O, Ca shares a face with 1 Ca, edges with 5 Ca and 8 Fe, and corners with 6 Ca. Through its 5 O, Fe shares edges with 8 Ca, and corners with 5 Fe (Fe–O–Fe 133 to 180°).", "The crystal lies 40 meV per atom above another structure of this formula, a measured one (COD 7229416) in space group Pnma. That structure has a formation energy of −2.452 eV per atom and 12.4 Å³ per atom, and is listed with 36 atoms in its primitive cell. On its own mesh of k-points, that structure's gap is 2.5 eV in r²SCAN+U (a full calculation may find another magnetic order, and a gap that differs by about 1 eV).", "Occupations of the d shells' natural orbitals, out of 1 for each spin, with U = 2.5 eV on Fe: Fe, majority 1.00 × 2, 0.99, 0.98 × 2 and minority 0.29, 0.23, 0.16, 0.13, 0.10."]}, "run_times": {"relaxation_and_ground_state": ["The learned potential PET-OMat, first guess at the structure, which DFT may not use (18 atoms): 10 s on 4 vCPUs (AMD EPYC).", "r²SCAN+U single point, 9 runs (18 atoms, spin-polarised): from 13 s (48 k-points) to 25 s (60 k-points, light settings) on 4 vCPUs, summing to 2.8 min.", "r²SCAN+U single point, 11 runs (spin-polarised): from 10 s (36 atoms, 32 k-points, light settings) to 24 s (36 atoms, 96 k-points) on 16 vCPUs (AMD EPYC), summing to 2.6 min.", "r²SCAN+U search for the lowest filling of the orbitals (18 atoms, 18 k-points, spin-polarised, light settings): 40 s on 4 vCPUs (AMD EPYC).", "r²SCAN+U relaxation, 2 runs (spin-polarised): 22 s (18 atoms, 80 k-points, 7 steps) and 29 s (36 atoms, 24 k-points, 8 steps) on 16 vCPUs (AMD EPYC).", "r²SCAN+U single point (18 atoms, 60 k-points, light settings): 14 s on 4 vCPUs (AMD EPYC).", "r²SCAN+U single point with band energies, 2 runs (36 atoms, 96 k-points, spin-polarised): 30 s (bands at 16 k-points) and 56 s (bands at 57 k-points) on 16 vCPUs (AMD EPYC).", "Together these used 94 vCPU-minutes."]}}